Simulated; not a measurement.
{"title": "On bare bixbyite Y₂O₃(111), one Y atom takes 1 Me₂amd", "sort": "removal by an acid", "process": "A model of a step in thermal atomic layer etching. Materials and reagents are varied systematically, so this pair needn't be a known or workable etch.", "surface": "bare bixbyite Y₂O₃(111). The reacting atom is one of the top Y atoms, chosen for its low coordination. It starts with 5 O as neighbours.", "notation": "Each energy is that of its equation's right side less the left, so it's negative where energy is released. What isn't in square brackets is a gas. Me₂amd is N,N'-dimethylacetamidinate.", "series": [{"series": "On oxides, a metal atom takes 1 Me₂amd", "what_changes": "the surface", "here": "bare bixbyite Y₂O₃(111)"}, {"series": "On the (111) face of a bixbyite oxide, a metal atom takes 1 Me₂amd", "what_changes": "the compound", "here": "Y₂O₃"}, {"series": "On bare bixbyite Y₂O₃(111), one Y atom takes 1 of an anionic ligand", "what_changes": "the ligand", "here": "Me₂amd"}, {"series": "On bare bixbyite Y₂O₃(111), one Y atom takes one Me₂amd after another", "what_changes": "their number", "here": 1}], "method": {"slab": "The slab was cut from the bulk crystal, with 3 trilayers, of which the lowest is held. Its back is bare and relaxed. For this record DFT relaxed all but the 40 held atoms of the slab's 120 (Y₄₈O₇₂), in a periodic cell of 14.97 by 14.97 Å at 120° (1.94 nm²) that is 27.5 Å high.", "dft": "Plane-wave PAW DFT in our DFT code, with a cutoff of 570 eV (around which the plane waves fade out), the Γ point alone, Gaussian smearing of 0.02 eV and a dipole correction. Each gas is one molecule in a box, at the same cutoff. Structures were converged on r²SCAN+rVV10's own forces, to 0.03 eV/Å unless a doubt says otherwise, by our optimiser, in which a learned potential only chooses the next point. Each energy is then a single point with a search for lower electronic states, magnetic ones included. The values in HSE06-D3(BJ), rev-vdW-DF2, RPBE and ωB97M-V are such single points on r²SCAN+rVV10's structures, and not those methods' own minima or saddles. RPBE has no dispersion term, so can put a state that dispersion binds, as it does a large adsorbed molecule, far too high.", "search": "Each changed surface was searched with the potential PET-MAD-S 1.6, learned from r²SCAN without spin, with D3(BJ) added, in 432 relaxations from random starts, short hot dynamics, ligands placed anew, hops of anions and hops of protons. Only forms in which every ligand is whole and bonded to the reacting atom, and no other metal atom has moved by over 1.6 Å, were counted. Those counts include a deeper search, from new starts and with more moves of anions, for the surface with 1 Me₂amd on its Y atom and 1 H on its O atoms. Molecules' shapes and spins were searched with the learned potential OrbMol-v2. DFT relaxed the lowest one or few of each, and its own lowest is given. A lower form may exist."}, "known_errors": ["This sort missed our check against whether acetylacetone etches oxide powders continuously, a little or not at all, which tests only an order. Over 9 cases, the energy of an atom's whole removal from one flat face in r²SCAN+rVV10 put 7 of 20 like pairs (35%) in the measured order, where the mark was 75% and chance gives 50%. So these energies alone don't tell which oxides an acid etches. No other acid was tested. Split afterwards, 4 of 6 pairs of one valence were right, but only 3 of the other 14. The likely reason is that these energies lack the entropy of the gas that is used up, and so favour a metal that takes more ligands.", "A search with twice the effort and another seed led DFT to a form of one of the changed surfaces over 0.1 eV lower in 11 of 46 repeated cases (by up to 1.33 eV). Those repeats were made without any deeper search. On halides, slabs with 1.5 to 2.1 times the atoms changed 12 cases' energies by 0.076 eV on average (2.1% of their mean size), and by at most 0.22. VASP, on the same structures and where it found the same total moments, changed 26 cases' energies by 0.035 eV on average (1.3% of their mean size), and by at most 0.18. A finer k-mesh changed 24 cases' energies by 0.007 eV on average (0.2% of their mean size), and by at most 0.08.", "With two or more ligands on the atom, one search alone can miss a far lower form. ", "Molecules and crystals passed our check of the changes between like cases, against measured or tabulated enthalpies, which include the vibrations that these energies lack. r²SCAN+rVV10's mean errors, with their shares of the enthalpies' mean size, were 0.17 eV (5%) for 19 sublimations of halides, 0.10 eV (9%) for 13 gaseous dimers and adducts, 0.31 eV (33%) for 9 gas reactions that each exchange two to four F for Cl (half of it from InF₃ alone) and 0.33 eV (35%) for 4 reactions that form gaseous acetylacetonates. In the first two groups its values mostly lie above the enthalpies. On r²SCAN+rVV10's structures the four shares were 4, 8, 50 and 52% in HSE06-D3(BJ); 11, 10, 39 and 46% in rev-vdW-DF2; 43, 42, 41 and 53% in RPBE; 4, 5, 35 and 24% in ωB97M-V.", "Energies are electronic ones, extrapolated to no smearing, with no zero-point, thermal or entropy terms and no spin–orbit coupling. They hold for this slab and coverage, and the slab's size wasn't varied for this case.", "These are differences between minima. No barrier was calculated, nor any decomposition of the ligands, and each gas is the one written molecule, though some would condense or form larger ones."], "values": [{"quantity": "energy to take up the last ligand from its acid", "definition": "[the starting surface] + H(Me₂amd) → [the surface with 1 Me₂amd on its Y atom and 1 H on its O atoms]", "eV": {"r²SCAN+rVV10": -2.13, "HSE06-D3(BJ)": -2.17, "rev-vdW-DF2": -1.82, "RPBE": -0.61, "ωB97M-V": -2.24}, "agreement": "The 4 methods with dispersion agree on the sign, and span 0.42 eV, or 20% of r²SCAN+rVV10's value. RPBE, without dispersion, has the same sign as r²SCAN+rVV10."}], "notes": ["In the search for the surface with 1 Me₂amd on its Y atom and 1 H on its O atoms, the learned potential met a form 0.38 eV below its own lowest, in which a ligand was no longer bonded to the reacting atom, and which DFT didn't calculate. That form was passed over, so the state may be metastable."], "states": {"about": "All of these are r²SCAN+rVV10's, unless a key names another method. An atom's number is its place in the cell, and a bonded neighbour is any atom within about 1.3 times the sum of the covalent radii. A slab's gap and edges are those of the whole thin slab at its k-points, surface states and underside included, so they aren't the material's own. The dipole is the whole cell's, and is positive where its positive end is on top. Numbers differ from state to state. Positions are those of the reacting atom, its ligands and their bonded neighbours, or of the atoms around a vacancy, with the vacuum along +z.", "each": [{"state": "the starting surface", "formula": "Y₄₈O₇₂", "bonded_neighbours_Å": {"Y106": "O115 2.18, O80 2.20, O111 2.24, O109 2.24, O88 2.40"}, "bonds_that_tie_it_to_the_surface_Å": {"Y106": [2.18, 2.2, 2.24, 2.24, 2.4]}, "bader_charges_e": {"Y106": 2.19}, "gap_eV": {"r²SCAN+rVV10": 3.51, "HSE06-D3(BJ)": 4.38}, "band_edges_from_the_vacuum_eV": {"r²SCAN+rVV10": {"highest_filled": -5.7, "lowest_empty": -2.19}, "HSE06-D3(BJ)": {"highest_filled": -6.37, "lowest_empty": -1.99}}, "dipole_e_Å": 0.0, "positions_Å": "O80 9.28 3.36 11.06; O88 9.46 0.75 12.39; Y106 9.36 3.00 13.22; O109 7.29 2.23 13.59; O111 9.39 5.20 13.59; O115 11.37 2.33 13.72"}, {"state": "the surface with 1 Me₂amd on its Y atom and 1 H on its O atoms", "formula": "Y₄₈C₄H₁₀N₂O₇₂", "other_starts_relaxed_by_dft_lie_higher_by_eV": [0.0, 0.0, 0.08], "bonded_neighbours_Å": {"Y106": "O109 2.16, O80 2.24, O111 2.26, O88 2.30, O115 2.40, N121 2.57", "H136": "O115 0.96"}, "bonds_that_tie_it_to_the_surface_Å": {"Y106": [2.16, 2.24, 2.26, 2.3, 2.4]}, "ligands'_bonds_to_metal_atoms_Å": ["Me₂amd: N121–Y106 2.57, N125–Y99 2.87, N125–Y103 2.55"], "rise_from_its_starting_place_Å": 0.03, "bader_charges_e": {"Y106": 2.21, "N121": -1.31, "N125": -1.3, "sum over the ligands": -0.81}, "gap_eV": {"r²SCAN+rVV10": 3.26, "HSE06-D3(BJ)": 3.99}, "band_edges_from_the_vacuum_eV": {"r²SCAN+rVV10": {"highest_filled": -5.03, "lowest_empty": -1.76}, "HSE06-D3(BJ)": {"highest_filled": -5.55, "lowest_empty": -1.55}}, "dipole_e_Å": 0.48, "positions_Å": "O80 9.28 3.40 11.06; O88 9.58 0.87 12.32; Y99 7.55 0.03 13.11; Y103 11.45 0.04 13.29; Y106 9.24 2.95 13.26; O109 7.20 2.25 13.28; O111 9.38 5.17 13.63; O115 11.45 2.36 13.99; N121 8.89 1.50 15.36; C122 8.19 2.46 16.20; C123 9.03 0.26 15.78; C124 8.49 -0.19 17.11; N125 9.65 -0.62 14.96; C126 9.86 -1.96 15.48; H127 7.13 2.23 16.32; H128 8.24 3.46 15.74; H129 8.64 2.56 17.19; H130 8.03 -1.17 17.04; H131 9.31 -0.27 17.84; H132 7.76 0.50 17.51; H133 10.16 -2.00 16.53; H134 10.69 -2.44 14.95; H135 8.96 -2.61 15.40; H136 11.45 2.59 14.93"}, {"state": "H(Me₂amd)", "formula": "C₄H₁₀N₂", "other_starts_relaxed_by_dft_lie_higher_by_eV": [0.05], "bonded_neighbours_Å": {"H1": "N2 1.00"}, "bader_charges_e": {"H1": 0.39, "N6": -1.24}}]}, "run_times": ["r²SCAN+rVV10 relaxation in our DFT code, with the learned potential PET-MAD choosing the steps, 5 runs (120 to 136 atoms): 65 to 290 s each on 16 vCPUs (AMD EPYC, Intel Xeon).", "r²SCAN+rVV10 single point in our DFT code, with a search for lower electronic states, 5 runs (120 to 136 atoms): 198 to 484 s each on 16 vCPUs (AMD EPYC, Intel Xeon, Intel Xeon Platinum 8259CL).", "search for low forms with the learned potential PET-MAD and D3(BJ), 4 runs (122 to 136 atoms): 1,667 to 3,117 s each on 16 vCPUs (AMD EPYC, Intel Xeon).", "search for low forms with the learned potential PET-MAD and D3(BJ) (120 atoms): 2,345 s on 32 vCPUs (AMD EPYC).", "rev-vdW-DF2 single point in our DFT code, with a search for lower electronic states, 2 runs (120 to 136 atoms): 75 to 140 s each on 16 vCPUs (AMD EPYC, Intel Xeon).", "RPBE single point in our DFT code, with a search for lower electronic states, 2 runs (120 to 136 atoms): 60 to 106 s each on 16 vCPUs (AMD EPYC, Intel Xeon).", "HSE06-D3(BJ) single point in our DFT code, with a search for lower electronic states (120 atoms): 18 s on one H200.", "ωB97M-V single point in our DFT code, with a search for lower electronic states (120 atoms): 44 s on one H200.", "HSE06-D3(BJ) single point in our DFT code, with a search for lower electronic states (136 atoms): 23 s on one H100.", "ωB97M-V single point in our DFT code, with a search for lower electronic states (136 atoms): 59 s on one H100.", "search for a molecule's low forms with the learned potential OrbMol-v2 (16 atoms): 80 s on 8 vCPUs (AMD EPYC).", "r²SCAN+rVV10 relaxation of a molecule in our DFT code, with the learned potential OrbMol-v2 choosing the steps, 2 runs (16 atoms): 28 to 30 s each on 16 vCPUs (AMD EPYC).", "r²SCAN+rVV10 single point of a molecule in our DFT code, with a search for lower electronic states, 2 runs (16 atoms): 45 to 47 s each on 8 vCPUs (AMD EPYC).", "rev-vdW-DF2 single point of a molecule in our DFT code, with a search for lower electronic states (16 atoms): 47 s on 8 vCPUs (AMD EPYC).", "RPBE single point of a molecule in our DFT code, with a search for lower electronic states (16 atoms): 29 s on 8 vCPUs (AMD EPYC).", "HSE06-D3(BJ) single point of a molecule in our DFT code, with a search for lower electronic states (16 atoms): 27 s on 16 vCPUs (AMD EPYC).", "ωB97M-V single point of a molecule in our DFT code, with a search for lower electronic states (16 atoms): 129 s on 16 vCPUs (AMD EPYC)."]}